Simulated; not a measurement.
{"formula": "BaN2F", "space_group": "Pmmn", "property": "optical response and colour of a metal", "method": {"name": "r²SCAN", "program": "dft", "known_error": "In our tests on 21 metals, its reflectance near 633 nm missed the measured one by 4 percentage points in the median, but by 19 to 28 in copper, TiN and AuAl₂, and in an earlier test by 38 in VN."}, "notes": ["The spectrum is that of independent particles, without local fields or spin–orbit coupling. The free electrons' damping isn't calculated, but taken as 0.1 eV. The transitions between bands are smeared by 0.1 eV, and their lifetimes, which would smooth peaks and dips, are left out.", "A reflectance is a flat surface's at normal incidence, and the colour is that of its mirror reflection in daylight. They and ε are means over polarisations. The film is free-standing and has that mean ε, and the sunlight is AM1.5G. The sphere is far smaller than the wavelength, and a value for a range is a mean over photon energy. The dip is the lowest clear local minimum from 390 to 750 nm, and its place is only rough.", "These are the figures of the magnetic order that is given, and can change much with that order. The plasma energy and colour can be far off if the moments are false.", "The remaining notes are on the crystal's structure and ground state.", "r²SCAN can give a metal moments that are too large, or that the real one lacks, and can choose the wrong order."], "caution": "Some of these results are doubtful; see the notes after them.", "values": {"unscreened_plasma_energy_of_free_electrons_eV": null, "polarisation_of_plasmon_and_onset": "none, as they are those of the mean ε", "lowest_plasmon_eV": null, "interband_onset_eV": null, "reflectance_percent": {"450 nm": 4, "550 nm": 2, "633 nm": 1, "650 nm": 1}, "permittivity_at_633_nm": {"ε1": 1.0, "ε2": 0.02}, "dip_in_reflectance": {"wavelength_nm": 620, "reflectance_percent": 1}, "interband_ε2": {"0.5 eV": 17, "0.75 eV": 14, "1 eV": 7.3, "1.25 eV": 2.7, "1.5 eV": 1.4, "2 eV": 0.01, "3 eV": 0.02, "5 eV": 0.8}, "colour_CIELAB": {"L*": 14, "a*": 0, "b*": -17, "C*": 17}, "sunlight_absorbed_by_an_opaque_piece_percent": 70, "daylight_through_a_10_nm_film_percent": 100, "width_of_hyperbolic_range_eV": 0.12, "absorption_of_a_small_sphere_in_water_um2_per_um3": {"400 to 700 nm": 0.15, "700 to 1350 nm": 25}, "mean_interband_ε2_from_800_to_2500_nm": 7.9}, "structure": {"origin_choice": 2, "cell": {"a": 4.27, "b": 4.688, "c": 6.892}, "sites": [["Ba", "2a", 0.25, 0.25, 0.2094], ["N", "4e", 0.25, 0.1251, 0.6341], ["F", "2b", 0.25, 0.75, 0.0248]], "relaxed_in": "r²SCAN", "starting_structure": "a calculated one from the Alexandria database"}, "ground_state": {"method": "r²SCAN", "program": "dft", "energy_above_hull_meV_per_atom": 68, "magnetic_order": "ferromagnetic", "kind_of_order_is_decided_in_this_method": false}, "notes_on_the_results": {"notes": ["In this method it is a semimetal, whose few free carriers depend on how the Fermi level is smeared. Their plasma energy comes out about 0.4 eV (0.3 along a, 0.6 along b and 0.1 along c), which is too rough to count as a value, and the plasmon gets none either.", "Up to 8 eV, the mean ε₂ of the transitions between bands has local peaks of 0.74 at 4.0 eV and 0.86 at 4.9 eV. It is already over 1 at 0.3 eV, the lowest energy that is looked at, so no onset is given. But it falls under 1 higher up. Counting only energies below 5 eV, it stays there longest from 1.57 eV, and that stretch ends at 6.84 eV.", "Between 0.5 and 5 eV, a small sphere of it in water absorbs with its most prominent peak at 1.27 eV, where its cross-section for each volume is 80 μm² per μm³ and ε is −3.3 + 0.75i for the polarisation that absorbs most. The sphere's plasmon needs ε₁ near −3.5 and a small ε₂.", "From 0.73 eV to 0.85 eV the crystal is hyperbolic: ε₁ is negative for one polarisation and positive for another, and in both larger in size than ε₂. The loss matters least at 0.76 eV, where ε is 9.9 + 22i along a, −17 + 14i along b and 6.7 + 5.5i along c. Its lower end is set by the negative ε₁, and just beyond it ε is −18 + 18i along b. Its upper end is set by the positive ε₁, and just beyond it ε is 5.8 + 5.9i along c.", "The remaining notes are on the crystal's structure and ground state.", "The magnetic order is undecided, since the lowest states are too close to rank with confidence.", "The ground state's bands, in r²SCAN, touch or overlap only slightly, and that functional can close a real gap."]}, "run_times": {"this_property": ["r²SCAN single point with independent-particle optics (8 atoms, 280 k-points, 140-point k-mesh for the optics, 80 bands, k·p interpolation between the k-points, spin-polarised): 47 s on 4 vCPUs (AMD EPYC)."]}}